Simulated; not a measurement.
{"formula": "NiCo2Te4", "space_group": "Fd-3m", "property": "relaxed structure and formation energy", "method": {"name": "r²SCAN", "program": "dft", "known_error": "On compounds other than oxides and halides in our tests, it missed measured formation enthalpies by 0.06 eV per atom and volumes by 1.6% on average. Its competing phases and elements may have used any of our builds. Put on one zero, their energies agreed within 0.13 meV per atom in nine of ten, but about one magnetic run in fifty ended in another state."}, "notes": ["A learned potential took the relaxation's first steps, and DFT finished it. No distortion of lower symmetry was looked for, except any that an order of spins or orbitals brings, so the crystal may be unstable against one.", "The values with spin–orbit coupling rest on a further run, with no atom moved. All the others leave it out.", "The hull is built from a list of measured and predicted phases of these elements, in the same method. Most of those were relaxed by a learned potential and then loosely by DFT, which in a few left the potential's cell as it was.", "In our tests the cohesive energies of 22 transition metals missed by 0.4 eV per atom on average, and a compound carries its elements' errors in proportion.", "The states at the Fermi level are averaged over about 0.1 eV.", "The formation energy is relative to ferromagnetic fcc Ni, ferromagnetic fcc Co (lower in r²SCAN than its usual form) and trigonal Te."], "caution": "Some of these results are doubtful; see the notes after them.", "values": {"formation_energy_eV_per_atom": -0.179, "energy_above_hull_meV_per_atom": 0, "cohesive_energy_eV_per_atom": 3.49, "band_gap_eV": 0.0, "states_at_fermi_level_per_eV_per_atom": 0.32, "unenhanced_sommerfeld_coefficient_mJ_per_K2_per_mol_of_atoms": 0.75, "density_g_per_cm3": 7.78, "volume_Å3_per_atom": 20.95, "magnetic_order": "none", "formation_energy_with_spin_orbit_eV_per_atom": -0.171, "band_gap_with_spin_orbit_eV": 0.0, "states_at_fermi_level_with_spin_orbit_per_eV_per_atom": 0.32, "dimensions_of_bonding": 3, "is_polar": false, "nearest_neighbours_Å": {"Ni–Te": 2.44, "Co–Te": 2.55}, "neighbours": {"Ni": "4 Te at 2.44 Å [NiTe₄ tetrahedron]", "Co": "6 Te at 2.55 Å [CoTe₆ octahedron, angles 86 to 94°]", "Te": "1 Ni at 2.44 Å and 3 Co at 2.55 Å"}, "shortest_distances_of_other_pairs_Å": {"Co–Co": 3.73}, "lowest_mixture_of_other_formulas": [{"formula": "Ni3Co3Te8", "space_group": "R-3m", "share_of_atoms": 0.667, "formation_energy_eV_per_atom": -0.197, "structure_is_from": "Alexandria"}, {"formula": "CoTe2", "space_group": "Pnnm", "share_of_atoms": 0.286, "formation_energy_eV_per_atom": -0.167, "structure_is_from": "the Materials Project"}, {"formula": "Co", "share_of_atoms": 0.048}], "energy_above_that_mixture_meV_per_atom": 0}, "structure": {"origin_choice": 2, "cell": {"a": 10.547}, "sites": [["Ni", "8a", 0.125, 0.125, 0.125], ["Co", "16d", 0.5, 0.5, 0.5], ["Te", "32e", 0.2587, 0.2587, 0.2587]], "relaxed_in": "r²SCAN", "before_relaxation": {"source": "a guess, made by putting other elements into another crystal's structure, and relaxing or resizing it with learned potentials", "space_group": "Fd-3m", "origin_choice": 2, "cell": {"a": 10.538}, "sites": [["Ni", "8a", 0.125, 0.125, 0.125], ["Co", "16d", 0.5, 0.5, 0.5], ["Te", "32e", 0.2588, 0.2588, 0.2588]]}}, "notes_on_the_results": {"notes": ["Through its 4 Te, Ni shares corners with 12 Co. Through its 6 Te, Co shares edges with 6 Co, and corners with 6 Ni.", "Learned potentials relaxed some other structures of this formula and put them higher, and DFT didn't calculate them, so one may still be lower. The nearest is in space group C2/m, and is estimated to lie about 45 meV per atom higher.", "The relaxed crystal is itself among the listed phases, one built by analogy with a form of NiCo₂S₄.", "No lower state came from starting with parallel or opposed spins."]}, "run_times": {"relaxation_and_ground_state": ["The learned potential PET-OMat, first guess at the structure, which DFT may not use (14 atoms): 11 s on 4 vCPUs (AMD EPYC).", "r²SCAN single point, 12 runs (14 atoms): from 7 s (5×5×5 k-mesh, light settings) to 30 s (5×5×5 k-mesh, spin-polarised, light settings) on 4 vCPUs (AMD EPYC), summing to 3.2 min.", "r²SCAN single point, 7 runs (spin-polarised, light settings): from 16 s (14 atoms, 5×5×5 k-mesh) to 56 s (28 atoms, 64 k-points) on 16 vCPUs (AMD EPYC), summing to 3.6 min.", "r²SCAN relaxation (14 atoms, 5×5×5 k-mesh, 5 steps): 17 s on 4 vCPUs (AMD EPYC).", "r²SCAN single point with band energies (14 atoms, 6×6×6 k-mesh, bands at 47 k-points): 12 s on 16 vCPUs (AMD EPYC).", "r²SCAN single point with density of states (14 atoms, 4×4×4 k-mesh, 8×8×8 k-mesh for the density of states): 15 s on 4 vCPUs (AMD EPYC).", "r²SCAN+SOC single point with density of states (14 atoms, 4×4×4 k-mesh, 8×8×8 k-mesh for the density of states): 21 s on 16 vCPUs (AMD EPYC).", "Together these used 82 vCPU-minutes."]}}